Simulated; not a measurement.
{"formula": "La3Ir4Zn7", "space_group": "C2/m", "property": "optical response and colour of a metal", "method": {"name": "r²SCAN", "program": "dft", "known_error": "In our tests on 21 metals, its reflectance near 633 nm missed the measured one by 4 percentage points in the median, but by 19 to 28 in copper, TiN and AuAl₂, and in an earlier test by 38 in VN."}, "notes": ["The spectrum is that of independent particles, without local fields or spin–orbit coupling. The free electrons' damping isn't calculated, but taken as 0.1 eV. The transitions between bands are smeared by 0.1 eV, and their lifetimes, which would smooth peaks and dips, are left out.", "A reflectance is a flat surface's at normal incidence, and the colour is that of its mirror reflection in daylight. They and ε are means over polarisations. The film is free-standing and has that mean ε, and the sunlight is AM1.5G. The sphere is far smaller than the wavelength, and a value for a range is a mean over photon energy.", "r²SCAN misplaces the f levels of La, so the transitions from or to them are unreliable.", "The lowest plasmon is taken as the first energy at which ε₁ rises through zero with an ε₂ under 2, or under 5 if that zero is sharp. The strongest peak of energy loss can lie far higher. Over 8 eV ε₁ often grazes zero, so the plasmon can be many eV wide, and another zero could have counted. Its energy hasn't been tested against measurement."], "values": {"unscreened_plasma_energy_of_free_electrons_eV": 3.19, "least_unscreened_plasma_energy_over_polarisations_eV": 2.32, "polarisation_of_plasmon_and_onset": "in the direction in which the crystal conducts best", "lowest_plasmon_eV": 13.67, "interband_onset_eV": null, "reflectance_percent": {"450 nm": 55, "550 nm": 58, "633 nm": 58, "650 nm": 58}, "permittivity_at_633_nm": {"ε1": -1.7, "ε2": 24}, "interband_ε2": {"0.5 eV": 75, "0.75 eV": 54, "1 eV": 46, "1.25 eV": 36, "1.5 eV": 26, "2 eV": 24, "3 eV": 14, "5 eV": 7.1}, "plasmonic_quality_−ε1/ε2_at_633_nm": 0.07, "colour_CIELAB": {"L*": 80, "a*": 0, "b*": 2, "C*": 2}, "sunlight_absorbed_by_an_opaque_piece_percent": 39, "daylight_through_a_10_nm_film_percent": 20, "width_of_hyperbolic_range_eV": 0.0, "absorption_of_a_small_sphere_in_water_um2_per_um3": {"400 to 700 nm": 15, "700 to 1350 nm": 4.6}, "mean_interband_ε2_from_800_to_2500_nm": 45}, "structure": {"cell": {"a": 15.299, "b": 4.337, "c": 9.735, "beta": 125.46}, "sites": [["La", "2a", 0, 0, 0], ["La", "4i", 0.3049, 0, 0.2953], ["Ir", "4i", 0.0983, 0, 0.8089], ["Ir", "4i", 0.3204, 0, 0.7088], ["Zn", "2c", 0, 0, 0.5], ["Zn", "4i", 0.1414, 0, 0.4066], ["Zn", "4i", 0.3167, 0, 0.9825], ["Zn", "4i", 0.4906, 0, 0.7254]], "relaxed_in": "r²SCAN", "starting_structure": "a calculated one from the Alexandria database"}, "ground_state": {"method": "r²SCAN", "program": "dft", "energy_above_hull_meV_per_atom": 50, "magnetic_order": "none"}, "notes_on_the_results": {"notes": ["The free electrons' plasma energy is 3.19 eV (3.6 at 7° from a, 3.5 along b and 2.3 nearly perpendicular to the ab plane). The plasmon is given for light polarised in the direction in which the crystal conducts best. That polarisation's ε₁ first rises through zero at 1.62 eV, but with an ε₂ of 24 that is too damped to count as a plasmon. The lowest zero that is sharp, or has little loss, is the plasmon at 13.67 eV.", "For light polarised in the direction in which the crystal conducts best, the ε₂ of the transitions between bands is already over 1 at 0.3 eV, the lowest energy that is looked at, so no onset is given. A clear window, in which it stays under 1 just above the plasmon, is looked for only where the plasmon lies under 5 eV.", "At 633 nm, by axis, ε is −4.0 + 26i along b, −1.9 + 20i perpendicular to the ab plane and 0.67 + 25i along a. Depending on the polarisation, the reflectance runs from 55 to 61%, a contrast of 5 points by the unrounded values.", "The absorption of a small sphere of it in water has no strong, clear peak between 0.5 and 5 eV, but rises to 71 μm² per μm³ by 5 eV. The sphere's plasmon needs ε₁ near −3.5 and a small ε₂.", "From 6.92 eV to 8 eV, the highest that is looked at, ε₁ is negative for one polarisation and positive for another, and that is the widest of several such stretches. But to count as hyperbolic it has to be larger in size than ε₂ in both, and no such range is 0.05 eV wide. Within that stretch it comes nearest at 7.88 eV, where ε is −1.2 + 4.6i at 26° from c and 0.48 + 4.3i at 62° from a."]}, "run_times": {"this_property": ["r²SCAN single point with independent-particle optics (14 atoms, 240 k-points, 120-point k-mesh for the optics, 227 bands, k·p interpolation between the k-points): 97 s on 16 vCPUs (AMD EPYC)."]}}